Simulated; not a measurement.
{"property": "capture of carriers at a defect's level", "host": "monoclinic ZrO₂", "formula": "ZrO2", "space_group": "P2_1/c", "defect": "Pd on a site of Zr", "symbol": "Pd_Zr", "level": "(+2/+1)", "method": "Every value is calculated by DFT, and not measured, in our plane-wave PAW DFT code. Each is under its method's name: the screened hybrid HSE06; DD-r²SCAN, which is r²SCAN with a share of 1/ε∞ = 0.206 of unscreened exact exchange; the middle-range hybrid HISS; or plain r²SCAN, whose gap is too narrow. The cell has 144 sites, on r²SCAN's lattice, with one mean-value k-point and smooth cutoffs centred on 510 eV (HSE06 and HISS) and 540 eV (DD-r²SCAN and r²SCAN). Each charge's start came from a search of many sites, shapes and spins in r²SCAN and HSE06. HSE06 relaxed those starts. To find two states that a downhill path joins, one charge's structure is then given the other charge and relaxed. Each method relaxed both states at those spins, and followed each along the line through the minima, with closed shells kept unpolarised. Lower electronic states were searched for at both minima's structures, and not at the other points. The points take a looser SCF tolerance than the default, which moved a test's energy by under 0.2 meV. Where the carrier leaves its orbital on the defect, the difference of the two curves is extended as a straight line. Levels have Kumagai and Oba's correction (Phys. Rev. B 89, 195205), and count from that method's own band edges. The ions beyond the cell are added, as a second vibration that a point charge displaces, to the relaxation energies, Huang–Rhys factors, light, barriers and cross-sections. Cross-sections follow Alkauskas, Yan and Van de Walle (Phys. Rev. B 90, 075202), on each method's anharmonic curves. All take HSE06's electron–phonon coupling with the bands within 26 meV of the edge, uncorrected for the cell's charge, and a point charge's Sommerfeld factor at HSE06's harmonic mean mass. That analysis is by our own code. There is no spin–orbit coupling, dispersion term, vibrational entropy or narrowing of the gap by vibrations.", "lab_check": {"result": "This kind missed most of the marks that were set before it was compared with measurements. Only its levels passed. The figures are HSE06's, mostly for Si, Ge and GaN, and no gate oxide or silicon nitride was checked.", "levels": "Passed in HSE06 and DD-r²SCAN, and missed in the other two. 55 of 57 were found, and missed by 0.13 eV on average (10% of the gap), and by up to 0.67. DD-r²SCAN's missed by 0.13, HISS's by 0.18 and r²SCAN's by 0.28. Differences within a host missed by 0.14 eV, which is 90% of their mean size, though those over 0.2 eV had the right sign in 93% of pairs. The only three in oxides (Ga₂O₃ and ZnO) were all about 0.4 eV too shallow (34 to 71% of their depth). HSE06's gaps of GaN and AlN are 8% too narrow, and the other hybrids' 5 to 16% too wide. Oxides' gaps may be further off.", "relaxation_energies": "Missed. 20 were too large by 0.17 eV on average (53% of the measured mean), as an offset and not a factor, and the other hybrids' were larger still. In GaN about 0.07 eV of that comes from how the measured ones are defined. Changes within a host were good to 28%, and those over 0.1 eV had the right sign in 96% of pairs. Ten phonon energies were 37% too low, largely as they leave out the ions beyond the cell.", "light": "Missed. All 16 energies were too low, by 0.45 eV on average (17%; DD-r²SCAN's missed by 12% and HISS's by 11%) and by up to 1.3 in ZnO, though changes over 0.2 eV within a host all had the right sign. Ten widths in GaN were within 11% on average, but their order was unreliable.", "cross_sections": "Missed badly. 30 of 44 got a value. The 16 that release under three times their relaxation energy were off by a median factor of 10, and by up to 10⁵. The other 14 were off by a median factor of about 6,000, and by up to 10¹⁰ or more, nearly all too low, as were all 7 at attractive centres.", "barriers": "Missed. The cross-sections' own had a value for only 11, which missed by 0.02 eV on average, or as much as their size. Of the 16 classical barriers on the curves, 8 were under 0.1 eV, and the rest were 0.12 to 2.3 eV. So a high barrier or a small cross-section here doesn't show that the real capture is slow."}, "known_error": "A random sample, of 69 levels of 25 defects, was repeated in HSE06 in a cell about twice as large, at one k-point. In gaps over 2 eV the levels moved by 0.3% of the gap on average, the relaxation energies by 1.5% of their mean and the barriers by 5% of theirs. In narrower gaps those were 1.3%, 7% and 27%, the last mostly in a few cases. Cross-sections typically moved under twofold, but at worst by over 10⁵ (in Ge). By the later, fuller set of those repeats, about one in nine distances between the minima, and one in seven Huang–Rhys factors, moved by 10% or more. Searching 26 crossings in all coordinates changed their barriers by about 20% of their mean, and lowered 5 by over 0.1 eV. In a small cell, VASP's HSE06 repeated 172 sums of the two relaxation energies to 0.3% of their mean in the wider gaps, and to 0.5% in the narrower. In one more it ended in another electronic state, and was 55% higher. A barrier that rests on an extended curve is rough. Searching 47 defects again, with three times the random moves, found a state that was over 0.1 eV lower at 5 of their 154 stable charges (3%), all in oxides.", "definitions": "Q is the mass-weighted distance along the straight line from the higher charge's minimum (x = 0) to the lower's (x = 1). A charge's relaxation energy is its energy at the other's structure above its own minimum. Its phonon energy is from the cell's curvature along Q about that minimum, and its Huang–Rhys factor counts the phonons in its relaxation. A barrier on the curves is the least classical energy at which the two states meet, with the carrier at its band's edge. Tunnelling or a crossing off the line can make a real activation energy far lower, and a repulsive centre's field adds to it. Marcus's is (released − λ)²/4λ, for the mean relaxation energy λ, where the two are within twofold. A capture is inverted if it releases more than the final charge's relaxation energy. Light's energies are vertical ones, between the level and that band's edge. They're given where they lie in the gap and both charges keep the carrier on the defect, and don't show that it glows. A width is at half height, for a Gaussian. It takes one vibration along the line for all those in the cell, and so is narrower than they would give wherever soft and stiff ones both take part. A cross-section is for direct capture by many phonons alone, into one final structure, and is the coefficient over √(3kT/m), with the density-of-states mass. It leaves out capture through excited or hydrogen-like states, other vibrations, Auger capture and light, so a real one can be far larger. The carrier is taken to be in its band, though many oxides trap holes by themselves. A host's atom between the sites, with an empty site beside it, has sometimes just swung aside by about 1 Å, with its bonds whole. A small v is a vacancy.", "notes_with_values_in_HSE06_unless_they_name_another_method": ["In this host HSE06 traps a hole with no defect, about 0.18 eV from its band's edge. So a defect binds one only by as much as its level is deeper than that.", "Some of these results are doubtful; see the notes after them."], "band_gap_eV": {"HSE06": 5.29, "DD-r²SCAN": 6.01, "HISS": 6.14, "r²SCAN": 4.15}, "level_above_valence_band_eV": {"HSE06": 0.43, "DD-r²SCAN": 0.84, "HISS": 0.94, "r²SCAN": -0.18}, "distance_between_the_minima_u½Å": {"HSE06": 2.62, "DD-r²SCAN": 2.67, "HISS": 2.82, "r²SCAN": 1.95}, "longest_move_of_an_atom_Å": {"HSE06": 0.17, "DD-r²SCAN": 0.17, "HISS": 0.18, "r²SCAN": 0.13}, "part_of_each_relaxation_energy_from_ions_beyond_the_cell_eV": 0.27, "states": [{"charge": 2, "net_spin_μB": 2, "structure_in_HSE06": "One Pd lies 0.33 Å from a 7-fold site of Zr, with 6 O at 1.94 to 2.10 Å.", "relaxation_is_a_rough_one_from_an_extended_curve_in": "HSE06 and r²SCAN", "relaxation_energy_eV": {"HSE06": 0.95, "DD-r²SCAN": 1.03, "HISS": 1.16, "r²SCAN": 0.54}, "phonon_energy_meV": {"HSE06": 29, "DD-r²SCAN": 30, "HISS": 30, "r²SCAN": 27}, "Huang_Rhys_factor": {"HSE06": 27.0, "DD-r²SCAN": 29.0, "HISS": 33.0, "r²SCAN": 13.0}}, {"charge": 1, "net_spin_μB": 1, "structure_in_HSE06": "One Pd lies on a 7-fold site of Zr, with 6 O at 1.93 to 2.13 Å.", "relaxation_energy_eV": {"HSE06": 0.91, "DD-r²SCAN": 0.99, "HISS": 1.08, "r²SCAN": 0.62}, "phonon_energy_meV": {"HSE06": 31, "DD-r²SCAN": 31, "HISS": 32, "r²SCAN": 32}, "Huang_Rhys_factor": {"HSE06": 24.0, "DD-r²SCAN": 26.0, "HISS": 29.0, "r²SCAN": 14.0}}], "electron_capture": {"reaction": "Pd_Zr(+2) + e⁻ → Pd_Zr(+1)", "centre": "attractive", "energy_released_eV": {"HSE06": 4.86, "DD-r²SCAN": 5.17, "HISS": 5.2, "r²SCAN": 4.33}, "barrier_rests_on_an_extended_curve_in": "HSE06, DD-r²SCAN, HISS and r²SCAN", "barrier_on_the_curves_eV": {"HSE06": "over 2.5", "DD-r²SCAN": "over 2.5", "HISS": "over 2.5", "r²SCAN": "over 2.5"}, "Marcus's_barrier_eV": {"HSE06": "over 2.5", "DD-r²SCAN": "over 2.5", "HISS": "over 2.5", "r²SCAN": "over 2.5"}, "emitted_light_eV": {"HSE06": 3.95, "DD-r²SCAN": 4.19, "HISS": 4.11, "r²SCAN": 3.71}, "its_width_at_0_K_eV": {"HSE06": 0.45, "DD-r²SCAN": 0.47, "HISS": 0.49, "r²SCAN": 0.41}, "doubts_on_the_cross_section": "In HSE06 the capture releases over three times its relaxation energy, where one vibration gives far too little, and other routes usually take over. An attractive centre often captures much faster through its hydrogen-like states.", "direct_multiphonon_cross_section_at_300_K_cm²": {"HSE06": "under 1e-24", "DD-r²SCAN": "under 1e-24", "HISS": "under 1e-24", "r²SCAN": "under 1e-24"}, "in_HSE06": {"coupling_eV_per_u½Å": 0.0041, "coupling_taken_at": "Pd_Zr(+2)", "Sommerfeld_factor_at_300_K": 19.0}}, "hole_capture": {"reaction": "Pd_Zr(+1) + h⁺ → Pd_Zr(+2)", "centre": "repulsive", "energy_released_eV": {"HSE06": 0.43, "DD-r²SCAN": 0.84, "HISS": 0.94, "r²SCAN": -0.18}, "barrier_rests_on_an_extended_curve_in": "r²SCAN", "barrier_on_the_curves_eV": {"HSE06": 0.08, "DD-r²SCAN": 0.01, "HISS": 0.01}, "Marcus's_barrier_eV": {"HSE06": 0.07, "DD-r²SCAN": 0.01, "HISS": 0.01, "r²SCAN": 0.25}, "absorbed_light_that_frees_the_carrier_eV": {"HSE06": 1.34, "DD-r²SCAN": 1.82, "HISS": 2.02, "r²SCAN": 0.45}, "direct_multiphonon_cross_section_at_300_K_cm²": {"HSE06": 2.1e-18, "DD-r²SCAN": 2.5e-17, "HISS": 2.4e-17, "r²SCAN": 5.9e-22}, "its_range_among_the_hybrids_in_decades": 1.1, "in_HSE06": {"coupling_eV_per_u½Å": 0.02, "coupling_taken_at": "Pd_Zr(+2)", "Sommerfeld_factor_at_300_K": 0.0033, "coefficient_at_300_K_cm³_per_s": 1.3e-11, "cross_section_cm²": {"150 K": 1.6e-19, "450 K": 7e-18}, "its_activation_energy_near_300_K_eV": 0.09}}, "agreement_between_methods": {"the_level_lies": {"in the gap's lower half": "HSE06, DD-r²SCAN and HISS", "outside the gap": "r²SCAN"}, "the_lower_barrier_on_the_curves_is": {"the hole's": "HSE06, DD-r²SCAN, HISS and r²SCAN"}, "the_electron's_capture_is": {"inverted": "HSE06, DD-r²SCAN, HISS and r²SCAN"}, "the_hole's_capture_is": {"not inverted": "HSE06, DD-r²SCAN, HISS and r²SCAN"}, "range_of_λ_among_the_hybrids_as_percent_of_its_mean": 19}, "atoms_in_HSE06": {"orbital_that_takes_the_carrier": "By Löwdin's projections at x = 0.5 and one k-point, which can make like atoms differ, it has 72% on O4 (mostly p), 7% on Pd1 (mostly d) and 6% on O7 (mostly p), and 2% on the half of the atoms that is furthest from the defect.", "bonds_and_near_distances_that_change_most_Å_from_+2_to_+1": ["Zr2–O4 2.446 → 2.194", "O4–Zr1 2.327 → 2.146", "Zr2–O11 2.085 → 2.186", "Zr1–O10 2.061 → 2.157", "Zr2–O9 2.170 → 2.261", "O8–Zr1 2.257 → 2.340"], "columns": "atom | place at x = 0, in Å from the defect's middle | move to x = 1, in Å | moments at x = 0 and 1, in μB | Bader charges likewise", "nearest_atoms": ["Pd1 | 0.00 0.00 0.00 | -0.04 -0.06 0.02 | 0.07 0.00 | 1.60 1.57", "O1 | -0.73 -0.83 -1.60 | -0.01 -0.01 0.00 | 0.00 0.00 | -1.11 -1.11", "O2 | -1.69 0.97 -0.05 | -0.02 -0.03 0.02 | 0.00 0.00 | -1.13 -1.14", "O3 | 1.04 1.37 -0.96 | 0.00 0.00 0.01 | -0.01 0.00 | -1.19 -1.22", "O4 | -0.97 -1.43 0.99 | -0.02 -0.13 0.01 | 0.84 0.04 | -0.69 -1.16", "O5 | 1.56 -1.21 -0.57 | -0.01 -0.03 -0.01 | 0.03 0.03 | -1.22 -1.23", "O6 | 0.77 1.09 1.62 | -0.01 -0.01 0.03 | 0.05 0.06 | -1.22 -1.23", "Zr1 | -0.39 -2.40 3.02 | -0.04 0.09 -0.09 | 0.01 0.00 | 2.73 2.73", "O7 | -1.57 -0.85 3.58 | -0.04 0.01 0.09 | 0.06 0.00 | -1.31 -1.33", "Zr2 | -2.97 -2.80 0.68 | 0.15 0.07 0.00 | 0.00 0.00 | 2.72 2.74", "O8 | 0.69 -3.87 1.68 | 0.04 -0.04 -0.01 | 0.01 0.00 | -1.38 -1.38", "O9 | -4.02 -3.82 -0.92 | 0.03 0.02 -0.01 | 0.00 0.00 | -1.38 -1.39", "O10 | 0.28 -3.83 4.34 | 0.00 0.03 -0.03 | 0.00 0.00 | -1.38 -1.39", "O11 | -4.43 -3.90 1.68 | 0.04 0.03 0.00 | 0.00 0.00 | -1.37 -1.39"]}, "curves_in_HSE06": {"columns": "x | Q in u½Å | the cell's energy in eV above its own minimum, of Pd_Zr(+2) | of Pd_Zr(+1). Brackets mark a point that the curve leaves out, as one charge's electrons are changing their state there or before it, and a dash one that wasn't obtained.", "points": ["-1.97 | -5.16 | 2.608 | –", "-1.44 | -3.79 | 1.402 | –", "-0.94 | -2.47 | 0.597 | –", "-0.45 | -1.18 | 0.138 | (1.132)", "0.00 | 0.00 | 0.000 | 0.642", "0.25 | 0.66 | 0.043 | 0.385", "0.50 | 1.31 | 0.172 | 0.180", "0.75 | 1.97 | 0.385 | 0.047", "1.00 | 2.62 | (0.618) | 0.000", "1.44 | 3.77 | (0.760) | 0.164", "1.82 | 4.78 | (1.197) | 0.629", "2.19 | 5.74 | (1.969) | 1.432", "2.55 | 6.69 | (3.144) | 2.638"]}, "host_crystal": {"primitive_cell_Å": ["5.1534 0.0000 -0.0098", "0.0000 5.2249 0.0000", "-0.8617 0.0000 5.2606"], "supercell_matrix": [[-1, -2, -1], [1, -2, 1], [-2, 1, 1]], "nearest_image_Å": 12.5, "means_over_directions_in_r²SCAN": {"optical_permittivity": 4.86, "static_permittivity": 20.1, "mean_longitudinal_optical_phonon_meV": 87}, "masses_of_one_band_and_valley_in_HSE06": {"electron": {"density_of_states": 3.1, "harmonic_mean": 1.4}, "hole": {"density_of_states": 3.3, "harmonic_mean": 2.6}}}, "notes_on_the_results": {"notes_with_values_in_HSE06_unless_they_name_another_method": ["The search for starts, in HSE06 or r²SCAN, met a state well under its own lowest Pd_Zr(+2), at this charge or another, in which the host had rearranged further or another defect had formed. That state wasn't taken as a start.", "This Pd_Zr(+1) lies 0.08 eV above the lowest that was found at that charge, and so is metastable. The level between the two charges' lowest states is at 0.35 eV from the valence band's edge.", "The search for starts, in HSE06 or r²SCAN, met a state a little under its own lowest Pd_Zr(+1), at this charge or another, in which the host had rearranged further or another defect had formed. That state wasn't taken as a start.", "In r²SCAN the level lies outside the gap, so one of the two charges would give up its carrier to a band.", "With no defect, this host traps two holes in HSE06 as an O–O bond, and this level is little deeper than that, if at all. "]}, "run_times": ["HSE06 relaxation and search for lower electronic states in our DFT code, 4 runs (144 atoms): 29 to 53 s each on one H100.", "HSE06 in our DFT code: both charges' relaxations, the points of both curves, and the searches for lower electronic states (144 atoms): 251 s on one H100.", "HSE06 relaxation of the perfect supercell, and band edges in the primitive cell, in our DFT code (144 atoms): 16 s on one H200.", "HSE06 electron–phonon couplings with the band edges in our DFT code (144 atoms): 99 s on one H100.", "DD-r²SCAN in our DFT code: both charges' relaxations, the points of both curves, and the searches for lower electronic states (144 atoms): 281 s on one H100.", "DD-r²SCAN relaxation of the perfect supercell, and band edges in the primitive cell, in our DFT code (144 atoms): 24 s on one H200.", "HISS in our DFT code: both charges' relaxations, the points of both curves, and the searches for lower electronic states (144 atoms): 328 s on one H100.", "HISS relaxation of the perfect supercell, and band edges in the primitive cell, in our DFT code (144 atoms): 33 s on one H200.", "r²SCAN in our DFT code: both charges' relaxations, the points of both curves, and the searches for lower electronic states (144 atoms): 1,071 s on 32 vCPUs (AMD EPYC 9755).", "r²SCAN relaxation of the perfect supercell, and band edges in the primitive cell, in our DFT code (144 atoms): 12 s on 32 vCPUs (AMD EPYC)."]}